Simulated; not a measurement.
{"formula": "MgCd2ZnTe4", "space_group": "I-4", "property": "large polarons", "method": {"name": "r²SCAN+rVV10, by Fröhlich's model and Feynman's solution of it, from the band masses, the Born charges and the vibrations at Γ, with the response to a field in r²SCAN", "program": "dft", "known_error": "In our tests on six simple semiconductors and halides, the electrons' coupling lay within 20% of the value that follows from measurements in five (listed by Devreese, arXiv:cond-mat/0004497) and was half of it in CuCl (whose measured phonon we took from memory), and holes, edges of d or f bands and compounds of Pb, Bi or Po weren't tested."}, "notes": ["Spin–orbit coupling is left out. Where an edge is made of the levels of Te, other than s levels, it can change that carrier's mass severalfold, and the other values change with the mass.", "Masses are in electron masses, at the polar phonons' energy from each band edge, and α is the Fröhlich coupling. The model leaves out short-range forces, which can trap a carrier whatever its α.", "The remaining notes are on the crystal's structure and ground state.", "The gap in r²SCAN+rVV10 is typically 20 to 30% too narrow, by our tests.", "With spin–orbit coupling a gap in r²SCAN+rVV10 is usually too narrow, so it needn't be nearer the real one than the gap without."], "values": {"electron_frohlich_coupling": 0.371, "electron_polaron_binding_meV": 8.7, "electron_polaron_mass_m_e": 0.14, "hole_frohlich_coupling": 0.833, "hole_polaron_binding_meV": 20, "hole_polaron_mass_m_e": 0.74, "mean_longitudinal_polar_phonon_meV": 23}, "structure": {"cell": {"a": 6.389, "c": 12.758}, "sites": [["Mg", "2a", 0, 0, 0], ["Cd", "2b", 0, 0, 0.5], ["Cd", "2c", 0, 0.5, 0.25], ["Zn", "2d", 0, 0.5, 0.75], ["Te", "8g", 0.2346, 0.2595, 0.871]], "relaxed_in": "r²SCAN+rVV10", "starting_structure": "a calculated one from the Open Quantum Materials Database"}, "ground_state": {"method": "r²SCAN+rVV10", "program": "dft", "energy_above_hull_meV_per_atom": 8, "magnetic_order": "none"}, "notes_on_the_results": {"notes": ["ε∞ is 6.81 and ε₀ is 9.55, and 1/ε∞ − 1/ε₀, as a mean over directions, is 0.0422. The longitudinal polar modes that screen most lie between 18 and 33 meV.", "Electrons, at Γ: the conductivity mass is 0.13, and α uses ⟨√m⟩² = 0.13. Summed over the polar modes, α is 0.37, and with a mean phonon of 23 meV the length √(ħ/2mω) is 35.6 Å. The polaron is bound by 8.7 meV, and its mass is 0.14.", "Holes, at Γ: the conductivity mass is 0.64, and α uses ⟨√m⟩² = 0.65, over 3 bands. Summed over the polar modes, α is 0.83, and with a mean phonon of 23 meV the length √(ħ/2mω) is 15.9 Å. The polaron is bound by 19.6 meV, and its mass is 0.74. By direction and band, the masses run from about 0.11 to 2.8 or more, so one mass stands for them only roughly. The band is no ellipsoid, and by a rough estimate its warping could change the polaron's mass by a tenth to a fifth.", "Each band within 0.12 eV of an edge is calculated out to 0.4 Å⁻¹ from it, and interpolated smoothly between the calculated directions. The conductivity mass is from the carriers' mean squared speed in those bands, by Boltzmann's weights. Their kT is set to two fifths of the phonons' energy, so that a parabolic band's current would be carried at that energy.", "For the coupling and the range of masses, a band is taken as a parabola in each direction, which understates α and the polaron's mass where it flattens further out. Where it doesn't reach the phonons' energy, the parabola is fitted where it comes nearest to that, and is rough. In the coupling, a split-off band counts by its Boltzmann factor at 300 K, or is left out if it's over 0.04 eV away and flat in some direction. A polaron's mass is the conductivity mass times the factor that Feynman's whole solution gives for the ellipsoid that best fits its band."]}, "run_times": {"this_property": ["r²SCAN+rVV10 finite-difference Γ-point phonons with their ground state (8 atoms, 75 k-points): 3.8 min on 16 vCPUs (AMD EPYC).", "r²SCAN DFPT permittivity and Born charges with their ground state, 2 runs (8 atoms): 2.2 min (75 k-points, 144-point k-mesh for the field's response in a reduced basis) and 11 min (245 k-points, 768-point k-mesh for the field's response in a reduced basis) on 16 vCPUs.", "r²SCAN+rVV10 single point with band energies, 2 runs (8 atoms, 32 k-points): 22 s (bands at 49 k-points) and 2.5 min (bands at 169 k-points) on 4 vCPUs.", "Together these used 4.7 vCPU-hours."]}}